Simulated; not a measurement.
{"formula": "GaV4S8", "space_group": "F-43m", "property": "relaxed structure and ground state", "method": {"name": "r²SCAN+rVV10", "program": "dft", "in_general": "The crystal is relaxed with density functional theory in a plane-wave PAW code, using r²SCAN+rVV10, with spin. That is r²SCAN, a meta-GGA functional, with the nonlocal rVV10 term for dispersion forces. DFT starts from a learned potential's guess (PET-MAD or PET-OMat) where that lies near the starting structure, and from the starting structure too where the guess goes far. A few collinear magnetic orders are tried wherever a moment survives, and the relaxation keeps the starting symmetry unless such an order lowers it. All this is at 0 K, for perfectly ordered crystals, without zero-point energy, spin–orbit coupling or a Hubbard U.", "caveats": ["The ground state's runs didn't search the filling of the open d or f shell, so a state of lower energy, perhaps with a gap, may have been missed."]}, "caution": "Some of these results are doubtful; see the notes after them.", "structure": {"cell": {"a": 9.658}, "sites": [["Ga", "4a", 0, 0, 0], ["V", "16e", 0.3939, 0.3939, 0.3939], ["S", "16e", 0.1358, 0.1358, 0.1358], ["S", "16e", 0.6293, 0.6293, 0.6293]], "relaxed_in": "r²SCAN+rVV10", "starting_structure": "a measured one from the Crystallography Open Database", "before_relaxation": {"space_group": "F-43m", "cell": {"a": 9.661}, "sites": [["Ga", "4a", 0, 0, 0], ["V", "16e", 0.394, 0.394, 0.394], ["S", "16e", 0.1358, 0.1358, 0.1358], ["S", "16e", 0.6293, 0.6293, 0.6293]]}}, "values": {"volume_Å3_per_atom": 17.32, "density_g_per_cm3": 3.91, "formation_energy_eV_per_atom": -1.156, "cohesive_energy_eV_per_atom": 4.8, "band_gap_eV": 0.0, "magnetic_order": "ferromagnetic", "net_spin_moment_μB_per_formula_unit": 5.0, "largest_atomic_spin_moment_μB": 1.15}, "measured": ["Measured at an unlisted temperature: a = 9.661 Å (Pocha et al., Chemistry of Materials 12, 2882, 2000; COD 4002263). The relaxed volume is 0.1% smaller. In the measured cell, the relaxed fractional coordinates put every atom within 0.01 Å of its measured place."], "notes_on_the_results": {"notes": ["Relaxed GaV₄S₈: space group F-43m, 13 atoms in the primitive cell, 17.32 Å³ per atom, 3.91 g/cm³", "Neighbours: Ga has 4 S at 2.27 Å [GaS₄ tetrahedron]. V has 6 S (3 at 2.30 and 3 at 2.53 Å) and 3 V at 2.90 Å [VS₆ octahedron, uneven bonds, angles 76 to 101°]. S1 has 1 Ga at 2.27 Å and 3 V at 2.53 Å. S2 has 3 V at 2.30 Å.", "Formation energy: −1.156 eV per atom, from α-Ga (space group Cmce), bcc V (space group Im-3m) and orthorhombic S₈ (space group Fddd).", "Magnetism: ferromagnetic, with a net moment of 5.00 μB per formula unit (μ₀M = 0.259 T). The moments within atomic spheres, whose radii are about 0.4 of each atom's shortest bond and so grow with it, are V 1.15, S1 −0.04, S2 −0.09 μB.", "This is the lowest state found from six collinear starts. On the structure relaxed from parallel spins, rougher runs with fewer k-points give the states these energies in meV per V, by the share of V–V pairs that are opposed: parallel, 0; none at 2.90 Å, 2/3 at 3.93 Å and 2/3 at 5.94 Å, +14.9; 2/3 at 2.90 Å, none at 3.93 Å and 2/3 at 5.94 Å, +91; 2/3 at 2.90 Å, 2/3 at 3.93 Å and 1/3 at 5.94 Å, +99. With each relaxed and with the full k-points, the best other state lies 13.6 meV per V higher. The list leaves out further states, from +99 up.", "The V ions lie on a symmetry axis with their d level partly filled, and no run started from a Jahn–Teller distortion that alternates from ion to ion. So r²SCAN+rVV10 could have missed a gap that needs such a distortion, or an order of the orbitals or charges.", "Band gap (r²SCAN+rVV10): none, so it is a metal. The density of states at the Fermi level, averaged over about 0.1 eV, is 0.19 per eV per atom. Its spin polarisation is 100%, in favour of the minority spin. It is a half-metal: the majority spin has a gap of 1.11 eV, with the Fermi level 0.67 eV above the gap's lower edge."]}, "run_times": {"this_calculation": ["r²SCAN+rVV10 single point, 4 runs (13 atoms): from 7 s (5×5×5 k-mesh, light settings) to 18 s (4×4×4 k-mesh, spin-polarised) on 4 vCPUs (AMD EPYC), summing to 48 s.", "r²SCAN+rVV10 single point, 5 runs (spin-polarised): from 9 s (13 atoms, 432 k-points) to 22 s (26 atoms, 108 k-points, light settings) on 16 vCPUs, summing to 80 s.", "r²SCAN+rVV10 relaxation, 2 runs (spin-polarised): 19 s (13 atoms, 6×6×6 k-mesh, 6 steps) and 31 s (26 atoms, 36 k-points, 5 steps) on 16 vCPUs (Intel Xeon).", "r²SCAN+rVV10 single point (13 atoms, 5×5×5 k-mesh, spin-polarised, light settings): 12 s on 16 vCPUs (AMD EPYC).", "r²SCAN+rVV10 single point with band energies, 2 runs (13 atoms, 432 k-points, spin-polarised): 20 s (bands at 22 k-points) and 25 s (bands at 45 k-points) on 16 vCPUs.", "Together these used 53 vCPU-minutes."]}}